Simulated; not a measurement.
{"property": "binding of a point defect to a dislocation", "host": "SiC", "host_structure": "zinc-blende", "dislocation": "90° Shockley partial", "burgers_vector": "1/6⟨112⟩, 1.78 Å long", "line": "⟨110⟩", "glide_plane": "{111}", "core": "C core", "form": "glide set, with the double-period reconstruction", "defect": "interstitial C", "series": ["Interstitials at the 90° Shockley partial (C core; double period) in 3C-SiC, by defect", "Interstitial C at the dislocations of 3C-SiC, by dislocation"], "definition": "The defect's energy in the perfect crystal less that at its best place found at the core, each over the same cell without it, so that a positive value means attraction. The defect is defined by the atoms added and removed, and may take any shape. The main value has the Fermi level at the middle of each method's own gap, and on each side the charge that HSE06 makes stable there, among those found. The cores' own bands keep their filling.", "cell": "A periodic cell of 576 atoms, 12.3 Å long along the line, has two straight dislocations of opposite sign, joined by a ribbon of intrinsic stacking fault. Each lies 15 Å from the nearest other, and the cell was strained to cancel its mean stress, except along the line. The two cores are chemically unlike. One dislocation takes the defect.", "method": "Plane-wave PAW DFT in our DFT code, at 0 K, with no vibrations or spin–orbit coupling. Every run has a cutoff of 330 eV (the middle of its fade, and below the program's default for many elements) and Gaussian smearing of 0.01 eV. r²SCAN relaxed the structures, at its own lattice. The values in HSE06 and a dielectric-dependent r²SCAN hybrid (15.3% exact exchange, which is 1/ε∞ in r²SCAN) are single points on those. Each supercell's energy follows our DFT code's search for lower electronic states, magnetic ones included. The reference is a perfect supercell of 576 atoms with the same length along the line. Forces are under 0.02 eV/Å, at the k-point (¼, ¼, ¼). Charged cells have Kumagai and Oba's correction, with r²SCAN's static permittivity (a mean of 9.8), and the two cells are aligned by the potential at the atoms farthest from the cores. A charge counts only where our own test finds its carriers bound to the defect, and not spread through the cell or along a core. A carrier that only a hybrid's own relaxation would trap is missed.", "search": "At the core the learned potential PET-MAD made 96 relaxations, from unlike hollows and other places and from random leaps. At each charge of the main search another learned potential relaxed 76 starts. In 192 more in all, the interstitial had changed places with a near atom. DFT relaxed 20 structures: the lowest of those, and at other charges its own lowest and some with a bond opened. The perfect crystal was searched likewise, with 10 in DFT.", "known_errors": "This kind of calculation missed its small check against measurements. In Si, r²SCAN binds neutral O 44% and neutral B 90% more strongly than measured, and neutral Au 53% more weakly, though measurements average over sites. A weaker check of sites, mostly against images of nitride alloys, passed with 9 of 10: in eight cases in GaN, AlN and diamond (four from one experiment) r²SCAN puts the solute on the observed side of the core, as its size alone would, and in GaN it picks the dislocation that gathers more Al, but not the one that gathers more Mg. Binding energies in other hosts, and the charge levels, are unchecked. In 15 repeats, a cell with 1.8 times the atoms changed r²SCAN's binding by 0.025 eV (3%) on average, and by up to 0.08 eV (20%) for a charged dopant in GaAs. In 5, a longer line changed it by 0.016 eV (1%) on average. In 29 random cases, two searches from different seeds, one twice as wide and neither with exchanges of atoms, gave main values within 0.05 eV in 25. For a vacancy and an interstitial in SiC they differed by 0.6 and 0.7 eV (19 and 66%). In 6 cases the energy at some charge differed by over 0.1 eV, so the other charges and the levels are less sure. On 67 bindings in 14 semiconductors, r²SCAN in VASP differed by 0.024 eV (2%) on average, and at most by 0.18 eV (43%), for Cu in InP. That leaves out five in which VASP ended in another spin state, and those in which it gave no value. In 58 tests of r²SCAN, PBEsol and RPBE on small cells, these settings gave forces within 0.5% of those at 600 eV with the default cores.", "charge": {"at_the_core": 0, "in_the_perfect_crystal": 1}, "binding_energy_eV": {"r²SCAN": 5.14, "HSE06": 5.05, "dielectric-dependent r²SCAN hybrid": 5.18}, "agreement": "All find attraction. They span 0.13 eV, or 3% of their mean size.", "by_charge": {"+2": {"r²SCAN at the core": "a central C with 2 C at 1.30 Å, 0.0 μB, but not stable while the clean core is neutral, so the core itself may hold these carriers", "r²SCAN in the perfect crystal": "2 C at 0.62–0.65 Å from the defect's middle, 0.0 μB"}, "+1": {"r²SCAN at the core": "1 Si + 3 C at 0.86–2.04 Å from the defect's middle, 1.0 μB", "r²SCAN in the perfect crystal": "2 C at 0.65–0.67 Å from the defect's middle, 1.0 μB", "binding_eV": {"r²SCAN": 4.79, "HSE06": 4.77}}, "0": {"r²SCAN at the core": "1 Si + 3 C at 0.94–1.89 Å from the defect's middle, 0.0 μB", "r²SCAN in the perfect crystal": "2 C at 0.69 Å from the defect's middle, 2.0 μB", "binding_eV": {"r²SCAN": 5.59, "HSE06": 5.67}}, "−1": {"r²SCAN at the core": "1 Si + 3 C at 0.96–1.86 Å from the defect's middle, 1.0 μB", "r²SCAN in the perfect crystal": "not calculated"}, "−2": {"r²SCAN at the core": "1 Si + 3 C at 0.99–1.83 Å from the defect's middle, 0.0 μB, but not stable while the clean core is neutral, so the core itself may hold these carriers", "r²SCAN in the perfect crystal": "leaves electrons in a band"}}, "charge_levels": {"about": "Transitions between the charges that count, in eV above the perfect crystal's valence edge, so with no shallow, hydrogen-like ones. HSE06 has only the charges that r²SCAN makes stable in or near its gap, at the core or in the crystal. The core's are given only within the window in which the clean core stays neutral, as judged by the clean array's bands and by opening a bond to trap two carriers.", "r²SCAN": {"crystal's_gap": 1.72, "in_the_perfect_crystal": {"+2/+1": 0.69, "+1/0": 1.31}, "window": [0.52, 1.72], "at_the_core": {"0/−1": 1.64}, "binding_eV_with_the_Fermi_level_at_the_window's_ends": [4.63, 5.67]}, "HSE06": {"crystal's_gap": 2.23, "in_the_perfect_crystal": {"+2/+1": 1.03, "+1/0": 1.74}, "window": [0.55, 2.23], "at_the_core": {"+1/0": 0.83, "0/−1": 2.08}, "binding_eV_with_the_Fermi_level_at_the_window's_ends": [4.29, 5.82]}}, "by_place": {"about": "r²SCAN's binding at each unlike place that it relaxed, with the charge 0 there and in the perfect crystal.", "columns": ["x from the core's middle (Å)", "y", "the clean site's volume (% over the crystal's)", "nearest atoms", "binding (eV)"], "rows": [[-0.3, 0.2, -0.5, "1 Si + 3 C at 0.94–1.89 Å from the defect's middle, with 0 μB, for 2 in the crystal", 5.59], [0.4, 0.2, -0.2, "1 Si + 3 C at 0.94–1.95 Å from the defect's middle, with 0 μB, for 2 in the crystal", 5.32], [-0.7, -0.2, -0.3, "a central C with 2 C + 1 Si at 1.40–1.84 Å, with 0 μB, for 2 in the crystal", 4.33], [1.1, 0.1, 0.1, "a central C with 2 C + 1 Si at 1.40–1.80 Å, with 0 μB, for 2 in the crystal", 4.13]]}, "structures_in_r²SCAN": {"about": "Of the main states. Atoms are given in Å from the middle of the defect, with z along the line, and at the core y normal to {111}. The crystal's nearest neighbours are 1.89 Å apart. An interstitial's clean site is the six nearest atoms of the clean cell.", "clean_core": {"period_ang": 6.16, "in_6.16_ang_of_line": {"rings_of_3_4_5_or_7_atoms": {"5": 4, "7": 8}, "atoms_without_their_four_usual_neighbours": {"C bonded to 1 C and 3 Si": 4}}, "shortest_and_longest_bonds_ang": {"Si–C": [1.82, 2.01], "C–C": [1.68, 1.69]}, "least_and_greatest_bond_angle_deg": [92, 136]}, "at_the_core": {"ang_from_the_core's_middle": 0.3, "side": "level with its middle", "clean_site's_Voronoi_volume_percent_over_the_crystal's": -0.5, "electron's_potential_energy_at_the_clean_site_over_the_far_atoms'_eV": -0.5, "nearest_atoms": "1 Si + 3 C at 0.94–1.89 Å from the defect's middle", "host_atoms_that_moved_over_0.3_bonds": 3, "moment_added_to_the_cell_muB": 0.0, "atoms": ["Si 0.83 0.44 0.04", "C -0.47 -0.34 1.18", "C 0.11 -0.22 -1.45", "C -1.82 -0.40 0.33", "Si -1.77 0.33 -1.50", "C 0.50 2.31 0.11", "Si 0.24 -2.10 -1.46", "C 2.62 -0.18 0.07", "C -0.62 -0.19 2.58", "Si 0.22 -2.26 1.60", "C 1.11 -2.76 0.07", "Si 0.82 0.44 -2.95", "Si -2.27 -2.21 0.09", "Si -2.86 0.40 1.59", "Si -0.44 2.94 -1.45", "Si -0.51 2.85 1.64"]}, "in_the_perfect_crystal": {"nearest_atoms": "2 C at 0.65–0.67 Å from the defect's middle", "host_atoms_that_moved_over_0.3_bonds": 1, "moment_added_to_the_cell_muB": 1.0, "charge_correction_eV": 0.1, "atoms": ["C 0.53 -0.37 0.00", "C -0.54 0.38 0.00", "Si 0.08 -2.14 -0.05", "Si 2.05 0.64 0.06", "Si -1.05 0.81 1.70", "Si -1.11 0.72 -1.70", "C -1.76 -2.50 -0.02", "C 1.77 2.49 0.02", "C -0.01 0.03 3.06", "C -0.03 0.00 -3.06", "C 0.92 -2.56 1.56", "C 2.72 -0.01 -1.56", "C -0.93 2.57 -1.56", "C -2.74 0.02 1.56", "C 0.93 -2.61 -1.62", "C 2.77 -0.01 1.62", "C -0.93 2.64 1.59", "C -2.80 0.00 -1.60"]}}, "run_times": ["r²SCAN relaxation of the host alone in the dipole's cell, with a search for lower electronic states, in our DFT code (576 atoms): 19 s on one H100.", "a search of a defect's sites and shapes, with the learned potential PET-MAD, 2 runs (576 atoms): 367 to 628 s each on 16 vCPUs (Intel Xeon).", "r²SCAN relaxation of the defect in the dipole's cell, with a search for lower electronic states, in our DFT code, 20 runs (577 atoms): 18 to 59 s each on one H100.", "relaxations with a learned potential, and not DFT, 16 runs (577 atoms): 7 to 27 s each on one shared H100.", "HSE06 single point of the defect in the dipole's cell, with a search for lower electronic states, in our DFT code, 4 runs (577 atoms): 29 to 30 s each on one H100.", "HSE06 single point of the host alone in the dipole's cell, with a search for lower electronic states, in our DFT code (576 atoms): 29 s on one H100.", "r²SCAN relaxation of carriers that the clean core traps, in the dipole's cell, with a search for lower electronic states, in our DFT code, 2 runs (576 atoms): 24 to 63 s each on one H100.", "dielectric-dependent r²SCAN hybrid single point of the defect in the dipole's cell, with a search for lower electronic states, in our DFT code (577 atoms): 39 s on one H100.", "dielectric-dependent r²SCAN hybrid single point of the host alone in the dipole's cell, with a search for lower electronic states, in our DFT code (576 atoms): 43 s on one H100.", "r²SCAN relaxation of the host alone in the perfect supercell, with a search for lower electronic states, in our DFT code (576 atoms): 245 s on 16 vCPUs (AMD EPYC).", "r²SCAN relaxation of the defect in the perfect supercell, with a search for lower electronic states, in our DFT code, 10 runs (577 atoms): 18 to 110 s each on one H100.", "HSE06 single point of the defect in the perfect supercell, with a search for lower electronic states, in our DFT code, 3 runs (577 atoms): 29 to 35 s each on one H100.", "HSE06 single point of the host alone in the perfect supercell, with a search for lower electronic states, in our DFT code (576 atoms): 29 s on one H200.", "dielectric-dependent r²SCAN hybrid single point of the defect in the perfect supercell, with a search for lower electronic states, in our DFT code (577 atoms): 46 s on one H100.", "dielectric-dependent r²SCAN hybrid single point of the host alone in the perfect supercell, with a search for lower electronic states, in our DFT code (576 atoms): 36 s on one H200."]}